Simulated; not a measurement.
{"formula": "Ti2MnSi2", "space_group": "P4/mbm", "property": "magnetic moments under pressure", "method": {"name": "r²SCAN, from cells of slightly less and more volume with the shape and atoms relaxed, at 0 K", "program": "dft", "known_error": "In our tests of r²SCAN on three strongly magnetic metals, the net moment's fall with pressure was within 12% of the measured one in two of them, but three times too small in YFe₂, and in 29 crystals whose d ln m/d ln V was 1 or more, another meta-GGA found no magnetic order in half, and typically differed by a factor of two in the rest."}, "notes": ["The remaining notes are on the crystal's structure and ground state.", "r²SCAN can give a metal moments that are too large, or that the real one lacks, and can choose the wrong order."], "values": {"log_moment_slope_with_log_volume": 1.58, "hydrostatic_bulk_modulus_GPa": 134}, "structure": {"cell": {"a": 6.354, "c": 3.592}, "sites": [["Ti", "4g", 0.1711, 0.6711, 0], ["Mn", "2b", 0, 0, 0.5], ["Si", "4h", 0.3695, 0.8695, 0.5]], "relaxed_in": "r²SCAN", "starting_structure": "a calculated one from the Alexandria database"}, "ground_state": {"method": "r²SCAN", "program": "dft", "energy_above_hull_meV_per_atom": 27, "magnetic_order": "ferromagnetic"}, "notes_on_the_results": {"notes": ["With 2% less and more volume (steps of 0.02 in ln V), and the shape and atoms relaxed, in the same magnetic order, the pressure changes by +2.80 and −2.57 GPa, which is a bulk modulus of 134 GPa. Each 1% of volume changes a by 0.36% and c by 0.29%.", "The integral of the spin density's size, which is 0.92 μB per atom, changes by −3.20% when squeezed and by +3.12% when stretched, so d ln m/d ln V is 1.58. The net moment changes by −0.024 and +0.021 μB per formula unit."]}, "run_times": {"this_property": ["r²SCAN relaxation in a fixed cell, 5 runs (10 atoms, 576 k-points, spin-polarised): from 9 s (2 steps) to 21 s (3 steps) on 16 vCPUs (AMD EPYC), summing to 76 s."]}}